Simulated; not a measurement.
{"formula": "KPbBiBr6", "space_group": "P-31c", "property": "orbital make-up of the electronic states", "method": {"name": "r²SCAN+rVV10, with Löwdin's projections of the states", "program": "our DFT code", "known_error": "In our tests on 61 crystals, our DFT code and VASP agreed within 0.05 eV on a centre and 1 point on a share nine times in ten, but another choice of orbitals often changes a share by 10 to 60% of itself, and typically moves a centre by 0.1 eV, or by 0.3 for an early metal's d and 0.7 for a metal's p."}, "notes": ["Our DFT code projects the states on free atoms' orbitals, made orthogonal by Löwdin's method, and our own script averages over energy, so counts and shares are approximate.", "A shell's centre is the mean energy of the middle 80% of its filled states, over all its element's atoms, and its marks are the means around their 10% and 90% points. Its count includes its share of the bonds, so a formally empty shell has one too.", "Energies are from the valence-band top, and states are counted down to −17 eV. A shell may have gaps between its marks, so its centre is a mean and needn't be a level. Weight in a distant band can pull a mark far out, and the centre too.", "The shares of the highest filled and the lowest empty state are means over any states that are degenerate with them. Those within 0.3 eV can differ, since a flatter band nearby can outweigh that state.", "The rest of the states lies in shells that aren't named, such as most elements' outer s, or in no orbital, as between the atoms. Most metals' empty p shells aren't projected on, so their neighbours' counts and shares take in part of that weight.", "These states are calculated without spin–orbit coupling, which would split Bi 6p, Br 4p and Pb 6p.", "The remaining notes are on the crystal's structure and ground state.", "Without spin–orbit coupling, the gap in r²SCAN+rVV10 of a compound of Pb, Bi or Po can be far wider than the real one, as it is in PbTe and Bi₂Te₃.", "With spin–orbit coupling a gap in r²SCAN+rVV10 is usually too narrow, so it needn't be nearer the real one than the gap without."], "values": {"filled_shells": {"K 3p": {"electrons_per_atom": 6.0, "centre_eV": -12.09, "lower_mark_eV": -12.1, "upper_mark_eV": -12.1}, "Pb 6s": {"electrons_per_atom": 2.0, "centre_eV": -6.08, "lower_mark_eV": -7.3, "upper_mark_eV": -0.1}, "Pb 6p": {"electrons_per_atom": 1.3, "centre_eV": null, "lower_mark_eV": null, "upper_mark_eV": -1.6}, "Bi 6s": {"electrons_per_atom": 2.0, "centre_eV": -9.29, "lower_mark_eV": -12.5, "upper_mark_eV": -2.7}, "Bi 6p": {"electrons_per_atom": 2.0, "centre_eV": null, "lower_mark_eV": null, "upper_mark_eV": -2.6}, "Br 4p": {"electrons_per_atom": 5.4, "centre_eV": -1.4, "lower_mark_eV": -3.0, "upper_mark_eV": -0.4}}, "shares_within_0.3_eV_of_the_valence_band_top_percent": {"Br 4p": 83, "Pb 6s": 13, "Bi 6s": 3, "the rest": 1}, "shares_within_0.3_eV_of_the_conduction_band_bottom_percent": {"Bi 6p": 43, "Pb 6p": 27, "Br 4p": 17, "the rest": 14}, "shares_of_the_highest_filled_state_percent": {"Br 4p": 82, "Pb 6s": 12, "Bi 6s": 5, "the rest": 1}, "shares_of_the_lowest_empty_state_percent": {"Bi 6p": 38, "Pb 6p": 29, "Br 4p": 12, "the rest": 21}}, "structure": {"cell": {"a": 7.566, "c": 13.587}, "sites": [["K", "2b", 0, 0, 0], ["Pb", "2c", "1/3", "2/3", 0.25], ["Bi", "2d", "2/3", "1/3", 0.25], ["Br", "12i", 0.0158, 0.3716, 0.6257]], "relaxed_in": "r²SCAN+rVV10", "starting_structure": "a calculated one from the Alexandria database"}, "ground_state": {"method": "r²SCAN+rVV10", "program": "our DFT code", "energy_above_hull_meV_per_atom": 33, "magnetic_order": "none"}, "notes_on_the_results": {"notes": ["Part of Pb 6p lies far down, among the s bands, which pull its lower mark down to −13.8 eV, and can pull its centre too, which comes out at −3.51 eV, so neither is given as a value.", "Part of Bi 6p lies far down, among the s bands, which pull its lower mark down to −12.4 eV, and can pull its centre too, which comes out at −3.86 eV, so neither is given as a value.", "The highest energy at which K 3p holds most of the states is −12.06 eV, and the next band begins 2.35 eV above that."]}, "run_times": {"this_property": ["Our DFT code, r²SCAN+rVV10 single point with density of states (18 atoms, 48 k-points, 324-point k-mesh for the density of states): 37 s on 16 vCPUs (Intel Xeon)."]}}